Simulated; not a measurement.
{"formula": "CuAlSe2", "space_group": "I-42d", "property": "relaxed structure and ground state", "method": {"name": "optB86b-vdW", "program": "VASP 6.6.1", "in_general": "The crystal is relaxed with density functional theory in VASP, a plane-wave PAW code, using optB86b-vdW, a nonlocal van der Waals functional, with spin. DFT starts from a learned potential's guess (PET-MAD or PET-OMat) where that lies near the starting structure, and from the starting structure too where the guess goes far. A few collinear magnetic orders are tried wherever a moment survives, and the relaxation keeps the starting symmetry unless such an order lowers it. All this is at 0 K, for perfectly ordered crystals, without zero-point energy, spin–orbit coupling or a Hubbard U. VASP gives the energies, forces and stresses, and our own optimiser moves the atoms and the cell, with the stress corrected for the finite cutoff."}, "structure": {"cell": {"a": 5.616, "c": 11.09}, "sites": [["Cu", "4a", 0, 0, 0], ["Al", "4b", 0, 0, 0.5], ["Se", "8d", 0.2507, 0.25, 0.125]], "relaxed_in": "optB86b-vdW", "starting_structure": "a measured one from the Crystallography Open Database", "before_relaxation": {"space_group": "I-42d", "cell": {"a": 5.617, "c": 10.922}, "sites": [["Cu", "4a", 0, 0, 0], ["Al", "4b", 0, 0, 0.5], ["Se", "8d", 0.26, 0.25, 0.125]]}}, "values": {"volume_Å3_per_atom": 21.86, "density_g_per_cm3": 4.72, "formation_energy_eV_per_atom": -0.623, "band_gap_eV": 0.92, "least_direct_gap_eV": 0.92, "magnetic_order": "none"}, "measured": ["Measured at an unlisted temperature: a = 5.617 Å and c = 10.922 Å (Hahn et al., Zeitschrift für anorganische und allgemeine Chemie 271, 153, 1953; COD 1542202). The relaxed volume is 1.5% larger. In the measured cell, the relaxed fractional coordinates put every atom within 0.06 Å of its measured place."], "notes_on_the_results": {"notes": ["Relaxed CuAlSe₂: space group I-42d, 8 atoms in the primitive cell, 21.86 Å³ per atom, 4.72 g/cm³", "Neighbours: Cu has 4 Se at 2.42 Å [CuSe₄ tetrahedron]. Al has 4 Se at 2.42 Å [AlSe₄ tetrahedron]. Se has 2 Al at 2.42 Å and 2 Cu at 2.42 Å. The shortest Cu–Cu distance is 3.95 Å, Cu–Al 3.95 Å and Al–Al 3.95 Å.", "Formation energy: −0.623 eV per atom, from fcc Cu (space group Fm-3m), fcc Al (space group Fm-3m) and trigonal Se (space group P3_121).", "Magnetism: no moments survive from a start with parallel spins.", "Band gap (optB86b-vdW): 0.92 eV, direct, at Γ."]}, "run_times": {"this_calculation": ["VASP, optB86b-vdW single point, 3 runs (8 atoms): from 29 s (32 k-points, spin-polarised, light settings) to 36 s (128 k-points) on 16 vCPUs (AMD EPYC), summing to 96 s.", "The learned potential PET-OMat, finite-difference Hessian to precondition DFT's relaxation (8 atoms): 10 s on 4 vCPUs (AMD EPYC).", "VASP, optB86b-vdW relaxation (8 atoms, 75 k-points, 3 steps): 63 s on 16 vCPUs (AMD EPYC).", "VASP, optB86b-vdW single point with band energies (8 atoms, 147 k-points, bands at 93 k-points): 1.8 min on 16 vCPUs (Intel Xeon).", "Together these used 72 vCPU-minutes."]}}